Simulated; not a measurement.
{"film": "amorphous InGaZnO₄", "defect": "one H in an oxygen vacancy", "method": "Plane-wave PAW DFT in VASP 6.6.1, with the potentials In_d, Ga_d_GW, Zn, O and H, at 450 eV, in a periodic amorphous cell of about 72 metal atoms, made self-consistent at the one k-point (¼, ¼, ¼). Each run begins with a rough one in PBEsol, which in a charged cell gives a BRMIX warning, as it starts from neutral atoms. Every run is a single point at a structure that r²SCAN relaxed in our DFT code, in a cell that a learned potential had quenched. A defect's structure is a minimum from a search about one site. It needn't be the lowest there, nor its charge the stable one. The cell has one defect for about 100 O, and a uniform background cancels any charge. Its O are matched to the perfect film's by the least movement, which also names any vacant site, and a distance from the defect is from the nearest of that site and its H. r²SCAN and LAK are meta-GGAs, and HSE06 is a screened hybrid. A quadrupole coupling, as NMR sees it, is C_Q = eQV_zz/h, where V_zz is the largest principal value in size of the electric field gradient at the nucleus, with the atoms at rest and no spin. η is that tensor's asymmetry, from 0 to 1, and near 1 the sign of C_Q means little. Q is 2.85783 for ²H, −25.58 for ¹⁷O, 772 for ¹¹⁵In, 107 for ⁷¹Ga and 122 for ⁶⁷Zn, in mb (Pyykkö, Mol. Phys. 116, 1328, 2018), the last good to 8%. The cores are frozen, so their polarisation is left out. The atoms described are any H, any hydroxyl's O, the nearest metal to any H on metal and, where electrons are trapped, the nearby metal or pair of metals whose spheres gain most s electrons in r²SCAN. Beside an H, those must also match the metals that hold the electrons in our DFT code. If that leaves no O or no metal, the most changed one is added, which is that within 4 Å whose 1s level the defect moves most, up or down. In, Ga and Zn count as bonded to O within 2.65, 2.35 and 2.5 Å, and to H within 2.45, 2.2 and 2.25, and H to O within 1.3.", "film's_making": "The film is modelled by 8 cubic, periodic and stoichiometric cells of 168 atoms, with no surface and no hydrogen of their own. A learned potential cooled each from a melt, at 10 K/ps from 1,900 to 700 K, at no pressure. r²SCAN relaxed the cells to zero pressure, though a cube keeps a shear stress of about 1 GPa, and aged them: it put a vacancy (neutral, and +2) or a proton at each O, or a hydride beside each metal atom, relaxed, undid that and relaxed again, and kept any form that was over 0.04 eV lower with no O–O or metal–metal bond. A wider search can still find lower ones. A sputtered or ALD film isn't made so, and its structure may differ.", "known_errors": "Against PySCF's r²SCAN with all electrons in 11 small molecules, the gradients at In, Ga and Zn were on average 10 to 12% too small with the usual potentials, and 2 to 4% with semicore ones, which free the next s and p shells. With either they were about 4% too small at O, and 3% too large at H. In four cells of amorphous InGaZnO₄, semicore potentials raised In's by 10%, Ga's by 9% and Zn's by 4%. No value here is corrected for that. In five defects' cells with the usual potentials, a cutoff of 600 eV or four k-points moved an element's in r²SCAN by under 1% on average. No larger cell was tried, and no second code has repeated a film.", "lab_check": "Against seven measured couplings of Zn, Ga and O in crystalline oxides and hydroxides, r²SCAN's median miss was 20%, which misses our bar of 15%, LAK's 20% and HSE06's 18%. r²SCAN's were 20 to 26% too small at three Ga, 43% at the one Zn, and up to 17% too large at three O. With semicore potentials, which we tried afterwards, its median miss was 18%. We found none at In or H, or in a film.", "series": "Quadrupole couplings: single H atoms in oxygen vacancies in amorphous InGaZnO₄", "cell": {"name": "cell 8, site 114, from a later search", "atoms_with_no_defect": "In24 Ga24 Zn24 O96", "side_Å": 12.92, "film's_density_g/cm³": 5.84}, "charge": "−1", "hydrogen_is": "H on metal", "metals_about_the_vacant_site_in_the_perfect_film": "Ga2Zn", "atoms_within_4_Å_of_the_defect_or_described_below,_by_their_numbers_in_this_cell,_xyz_in_Å": "the vacant site: -0.82 0.05 1.62; H 167: 0.00 0.00 0.00; Ga 39: 0.54 0.59 1.79; Ga 34: -1.83 0.75 2.56; Zn 55: -1.51 0.42 -0.24; O 162: 2.00 -0.54 1.22; O 147: -2.70 1.72 1.01; O 151: -1.22 1.99 -1.36; O 135: -0.60 -1.95 -1.86; O 81: 0.77 2.40 1.19; O 92: 2.26 1.06 -1.33; In 7: 0.86 2.61 -0.90; O 142: -3.47 -0.03 2.92; O 78: -2.96 -0.83 -0.37; O 137: 1.41 1.26 3.45; O 161: -0.20 -2.98 2.20; O 145: -1.74 1.87 4.04; Ga 47: 3.18 0.18 -0.01; Ga 32: -2.24 -2.37 -1.13; Ga 38: 0.99 -2.90 -1.80; Zn 51: -0.75 -0.82 -3.48; Zn 50: 2.16 0.03 -2.97; O 116: 0.25 -1.34 4.89; Zn 49: 0.11 1.90 4.75; In 20: -4.51 -0.68 1.24; O 158: 0.52 0.57 -3.70; O 133: 1.78 -3.34 -0.20; In 2: 2.12 -2.64 1.82; Ga 46: -0.22 -2.93 4.07", "about_this_form": ["Its H is bonded as at charge +1, and metals nearby trap the two further electrons. Except in Ga-rich films with no In, such forms nearly always lie over their site's form at +1 in HSE06, even with the Fermi level at the conduction edge."], "nuclei": [{"nucleus": "²H of atom 167", "is": "an H on metal", "neighbours_(and_how_many_O_each_metal_has)": "Zn at 1.58 Å (3 O), Ga at 1.96 Å (3 O); nearest O at 2.41 and 2.70 Å", "C_Q_MHz": {"r²SCAN": 0.058, "LAK": 0.06, "HSE06": 0.058}, "η": {"r²SCAN": 0.34, "LAK": 0.33, "HSE06": 0.37}}, {"nucleus": "¹⁷O of atom 145", "is": "the most changed O within 4 Å", "neighbours_(and_how_many_O_each_metal_has)": "Ga at 1.85 Å (3 O), Ga at 1.86 Å (6 O), Zn at 1.99 Å (4 O)", "from_the_defect_Å": 3.16, "in_the_perfect_film": "Ga at 1.78 Å (4 O), Ga at 1.86 Å (5 O), Zn at 1.98 Å (4 O)", "moved_from_there_Å": 0.2, "in_the_perfect_film_in_r²SCAN": {"C_Q_MHz": 4.35, "η": 0.56}, "C_Q_MHz": {"r²SCAN": 3.05, "LAK": 2.9, "HSE06": 3.17}, "η": {"r²SCAN": 0.8, "LAK": 0.81, "HSE06": 0.81}}, {"nucleus": "⁶⁷Zn of atom 55", "is": "the nearest metal to an H on metal", "neighbours": "O at 1.92, 1.95 and 2.16 Å; H at 1.58 Å; nearest metal Ga at 2.84 Å", "from_the_defect_Å": 1.58, "in_the_perfect_film": "O at 1.89, 1.90, 1.96 and 2.22 Å; nearest metal Ga at 2.78 Å", "moved_from_there_Å": 0.13, "in_the_perfect_film_in_r²SCAN": {"C_Q_MHz": 37.4, "η": 0.5}, "C_Q_MHz": {"r²SCAN": 35.0, "LAK": 35.4, "HSE06": 35.6}, "η": {"r²SCAN": 0.4, "LAK": 0.41, "HSE06": 0.42}}, {"nucleus": "⁷¹Ga of atom 34", "is": "a metal with a share of the trapped electrons", "neighbours": "O at 1.85, 1.85 and 2.03 Å; nearest metal Ga at 2.49 Å", "from_the_defect_Å": 1.55, "in_the_perfect_film": "O at 1.78, 1.80, 1.85 and 1.90 Å; nearest metal Zn at 2.78 Å", "moved_from_there_Å": 0.4, "s_electrons_gained_in_r²SCAN": 0.11, "in_the_perfect_film_in_r²SCAN": {"C_Q_MHz": 23.0, "η": 0.24}, "C_Q_MHz": {"r²SCAN": 31.6, "LAK": 32.3, "HSE06": 32.8}, "η": {"r²SCAN": 0.94, "LAK": 0.98, "HSE06": 0.96}}, {"nucleus": "⁷¹Ga of atom 39", "is": "a metal with a share of the trapped electrons", "neighbours": "O at 1.92, 1.93 and 2.00 Å; H at 1.96 Å; nearest metal Ga at 2.49 Å", "from_the_defect_Å": 1.47, "in_the_perfect_film": "O at 1.83, 1.84, 1.85 and 1.86 Å; nearest metal Ga at 3.07 Å", "moved_from_there_Å": 0.37, "s_electrons_gained_in_r²SCAN": 0.05, "in_the_perfect_film_in_r²SCAN": {"C_Q_MHz": 14.7, "η": 0.2}, "C_Q_MHz": {"r²SCAN": -16.2, "LAK": -17.5, "HSE06": -17.2}, "η": {"r²SCAN": 0.42, "LAK": 0.4, "HSE06": 0.43}}], "other_atoms_within_4_Å": {"columns": "the atom (and its neighbours), its distance from the defect in Å, C_Q in MHz in the perfect film in r²SCAN, the same here in r²SCAN, LAK and HSE06, and η here in r²SCAN", "rows": ["O 162 (InGa2) 2.41 6.25 7.05 6.67 7.24 0.27", "O 147 (InGa2Zn) 2.59 3.48 3.87 3.65 4.04 0.89", "O 151 (In3Zn) 2.70 2.16 -2.36 -2.21 -2.49 0.08", "O 135 (Ga2Zn) 2.76 4.07 5.41 5.06 5.57 0.60", "O 81 (In2Ga) 2.79 4.78 4.42 4.05 4.75 0.33", "O 92 (InGaZn) 2.83 4.51 4.27 3.95 4.46 0.59", "In 7 (6 O) 2.89 98 155 153 161 0.68", "O 142 (InGaZn) 2.95 5.46 5.33 4.98 5.55 0.11", "O 78 (In2GaZn) 3.05 2.75 2.59 2.40 2.70 0.83", "O 137 (InGa2Zn) 3.13 3.24 2.21 2.09 2.22 0.42", "O 161 (InGa2) 3.14 6.22 5.77 5.47 5.91 0.50", "Ga 47 (4 O) 3.19 13.4 13.0 12.8 13.5 0.23", "Ga 32 (4 O) 3.45 11.8 10.4 10.4 11.0 0.50", "Ga 38 (4 O) 3.55 10.0 11.3 11.3 11.8 0.28", "Zn 51 (4 O) 3.65 -12.8 -12.3 -12.5 -12.9 0.16", "Zn 50 (4 O) 3.67 29.1 30.3 30.7 30.8 0.69", "O 116 (Ga2Zn) 3.71 4.85 4.83 4.59 4.97 0.38", "Zn 49 (4 O) 3.75 -24.7 26.1 26.6 26.6 0.81", "In 20 (6 O) 3.78 -248 -232 -231 -244 0.91", "O 158 (InZn2) 3.78 5.09 5.02 4.65 5.25 0.63", "O 133 (InGa2) 3.79 4.94 5.04 4.68 5.28 0.50", "In 2 (6 O) 3.84 -243 257 256 270 0.88", "Ga 46 (4 O) 3.90 -9.1 -8.3 -8.2 -8.5 0.41"]}, "run_times": ["r²SCAN ground state, with core levels and field gradients, in VASP, 2 runs (168 atoms): 492 to 598 s each on 16 vCPUs (AMD EPYC).", "LAK ground state, with core levels and field gradients, in VASP (168 atoms): 825 s on 16 vCPUs (Intel Xeon).", "HSE06 ground state, with core levels and field gradients, in VASP (168 atoms): 2,420 s on 16 vCPUs (Intel Xeon)."]}